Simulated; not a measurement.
{"formula": "V3O4F2", "space_group": "P2_1", "property": "magnetocrystalline anisotropy and orbital moments", "method": {"name": "r²SCAN with spin–orbit coupling, by second variation with a local stand-in for r²SCAN's exchange–correlation kernel in the spins' response", "program": "dft", "known_error": "On insulators with first-row d³ or high-spin d⁵ ions in our tests, it missed the measured anisotropy by up to 0.35 meV per magnetic atom."}, "notes": ["The finest k-mesh has 1,536 points, with 111 empty bands and a smearing of 0.1 eV.", "An element's sites are numbered as they come in the structure.", "The remaining notes are on the crystal's structure and ground state.", "In our tests on oxides, the gap in r²SCAN with a U missed measured ones by 0.5 eV on average, and was about as often too wide as too narrow.", "r²SCAN+U can choose the wrong magnetic order, or give one to a crystal that really has none."], "caution": "Some of these results are doubtful; see the notes after them.", "structure": {"cell": {"a": 5.512, "b": 4.57, "c": 7.583, "beta": 92.97}, "sites": [["V", "2a", 0.0823, 0, 0.3473], ["V", "2a", 0.2675, 0.539, 0.0054], ["V", "2a", 0.3929, 0.0452, 0.6891], ["O", "2a", 0.1207, 0.8288, 0.5741], ["O", "2a", 0.2113, 0.3213, 0.7734], ["O", "2a", 0.2908, 0.7121, 0.2354], ["O", "2a", 0.444, 0.8323, 0.8943], ["F", "2a", 0.0569, 0.2142, 0.1], ["F", "2a", 0.3914, 0.2278, 0.4417]], "relaxed_in": "r²SCAN+U (U = 1 eV on V)", "starting_structure": "a calculated one from the Materials Project"}, "values": {"anisotropy_constant_MJ_per_m3": null}, "ground_state": {"method": "r²SCAN+U", "program": "dft", "energy_above_hull_meV_per_atom": 9, "magnetic_order": "ferromagnetic"}, "notes_on_the_results": {"notes": ["None of the figures below is given as a value, since r²SCAN loses the gap that the crystal has in its ground state.", "Spin–orbit coupling is added to the collinear state by second variation. In r²SCAN the spin moments within atomic spheres are V1 1.44, V2 1.43, V3 1.04, O1 −0.07, O2 −0.09, O3 −0.07, O4 −0.08 μB. This calculation leaves out the U, so its moments and gap differ from the ground state's. The net spin moment gives μ₀M = 0.61 T.", "The easiest direction comes out as [0.14 0 1]. Spins along b cost 0.0266 meV per magnetic atom more, and along [1 0 −0.04], the hardest, 0.0274. The barrier between the first two is K = 0.134 MJ/m³, to within about 0.002 from the k-points and their smearing.", "Orbital moments within atomic spheres, in second variation, with the spins along [0.14 0 1] and then along b, and positive where parallel to the atom's spin: V1 −0.034 and −0.027; V2 −0.034 and −0.028; V3 −0.022 and −0.023 μB.", "The remaining notes are on the crystal's structure and ground state.", "Another structure of this formula, one from the Materials Project in space group Pmn2_1, lies 8 meV per atom below the crystal."]}, "run_times": {"this_property": ["r²SCAN single point with force-theorem magnetic anisotropy, 3 runs (18 atoms, spin-polarised): from 54 s (80 k-points) to 7.8 min (192 k-points, 1,536-point k-mesh for the non-self-consistent bands) on 16 vCPUs (AMD EPYC), summing to 11 min.", "pymatgen, Ewald sums of magnetic dipoles: 1 s on 4 vCPUs (AMD EPYC).", "Together these used 2.9 vCPU-hours."]}}